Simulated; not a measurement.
{"formula": "CaHgO2", "space_group": "R-3m", "property": "Seebeck coefficient against doping and temperature", "of": {"carriers": "electrons"}, "method": {"name": "Boltzmann equation at a constant relaxation time, on r²SCAN's bands with spin–orbit coupling", "program": "The DFT code and BoltzTraP2 26.3.1", "known_error": "In our only tests with gaps over 1 eV in r²SCAN, on three oxides and TiCoSb, whose gaps reach 2.2 eV, it fell short of all 14 measured coefficients, typically by a third."}, "notes": ["BoltzTraP2 interpolated the bands from 279 k-points that symmetry leaves distinct, and misses further points near the edges by about 1 meV.", "Each mass is that of one parabolic band with as many electrons and the same conductivity or Seebeck coefficient.", "The values without an axis are for grains of all orientations side by side.", "While one sign of carrier conducts, the coefficient depends on how the relaxation time changes with energy, and not on its length. The second set of values has scattering in proportion to the density of states, which in doped crystals missed measurements by more, nearly always falling short, and sometimes had the wrong sign.", "Doping only moves the Fermi level in the static crystal's bands, which is crude at 10²¹ per cm³. Phonon drag and polarons are left out, and whether the crystal can be so doped or so heated isn't calculated.", "The remaining notes are on the crystal's structure and ground state.", "The gap in r²SCAN is typically 20 to 30% too narrow, by our tests."], "caution": "Some of these results are doubtful; see the notes after them.", "structure": {"cell": {"a": 3.575, "c": 18.699}, "sites": [["Ca", "3a", 0, 0, 0], ["Hg", "3b", 0, 0, 0.5], ["O", "6c", 0, 0, 0.3949]], "relaxed_in": "r²SCAN", "starting_structure": "a calculated one from the Materials Project"}, "values": {"net_doping_per_cm3": [1e+18, 1e+19, 1e+20, 1e+21], "seebeck_coefficient_microvolt_per_K": {"300 K": [-609, -413, -227, -76], "600 K": [-706, -508, -313, -134], "900 K": [-757, -559, -361, -173]}, "seebeck_coefficient_with_scattering_by_density_of_states_microvolt_per_K": {"300 K": [-477, -286, -138, -43], "600 K": [-623, -426, -238, -87], "900 K": [-689, -491, -297, -122]}, "seebeck_coefficient_by_axis_microvolt_per_K": {"a": {"300 K": [-628, -430, -237, -78], "600 K": [-712, -514, -318, -135], "900 K": [-759, -561, -364, -174]}, "c": {"300 K": [-568, -373, -200, -72], "600 K": [-689, -491, -298, -129], "900 K": [-749, -551, -355, -172]}}, "conductivity_over_relaxation_time_1e18_per_ohm_m_s": {"300 K": [0.039, 0.39, 3.8, 34], "600 K": [0.035, 0.35, 3.4, 31], "900 K": [0.031, 0.31, 3.1, 28]}, "conductivity_over_relaxation_time_by_axis_1e18_per_ohm_m_s": {"a": {"300 K": [0.041, 0.41, 4.2, 39], "600 K": [0.039, 0.39, 3.9, 36], "900 K": [0.036, 0.36, 3.5, 33]}, "c": {"300 K": [0.037, 0.36, 3.1, 23], "600 K": [0.026, 0.26, 2.5, 21], "900 K": [0.021, 0.21, 2.1, 19]}}, "fermi_level_above_the_conduction_band_bottom_eV": {"300 K": [-0.1, -0.04, 0.03, 0.15], "600 K": [-0.28, -0.16, -0.03, 0.13], "900 K": [-0.48, -0.3, -0.12, 0.09]}, "conductivity_mass_in_electron_masses": {"300 K": [0.72, 0.72, 0.74, 0.83], "600 K": [0.81, 0.81, 0.82, 0.9], "900 K": [0.91, 0.91, 0.92, 1.0]}, "seebeck_mass_in_electron_masses": {"300 K": [2.5, 2.5, 2.6, 2.6], "600 K": [2.6, 2.6, 2.6, 2.6], "900 K": [2.6, 2.6, 2.6, 2.5]}, "highest_power_factor_over_relaxation_time_1e10_W_per_m_K2_s": {"300 K": 24, "600 K": 57, "900 K": 84}, "doping_at_that_power_factor_per_cm3": {"300 K": 3e+20, "600 K": 7e+20, "900 K": 1e+21}, "seebeck_coefficient_at_that_power_factor_microvolt_per_K": {"300 K": -144, "600 K": -155, "900 K": -173}, "gap_of_these_bands_eV": 2.8}, "ground_state": {"method": "r²SCAN", "program": "dft", "energy_above_hull_meV_per_atom": 0, "magnetic_order": "none"}, "notes_on_the_results": {"notes": ["The bands have a gap of 2.80 eV, against a gap of 2.82 eV without spin–orbit coupling.", "Within 0.3 eV of their bottom, the conduction bands have minima at Γ (one valley) and at the zone-boundary point k = (0.5, 0, 0.5) (3 valleys, 0.04 eV higher). Here k is in the reciprocal axes of the conventional cell. Valleys with a barrier of under 15 meV between them count as one.", "The highest power factor is sought among the dopings of 10¹⁷ to 10²¹ per cm³ that give the coefficient the carriers' own sign, and leave the Fermi level within 0.5 eV of the gap. At 900 K it is still rising at one of those limits."]}, "run_times": {"this_property": ["r²SCAN+SOC single point with band energies, 2 runs (4 atoms, 196 k-points): 11 s (bands at 66 k-points) and 19 s (bands at 98 k-points) on 4 vCPUs.", "r²SCAN+SOC single point with band energies (4 atoms, 196 k-points, bands at 155 k-points): 8 s on 16 vCPUs (AMD EPYC).", "BoltzTraP2, band interpolation and Boltzmann transport (4 atoms, 5 bands, 279 irreducible k-points): 9 s on 4 vCPUs (AMD EPYC).", "BoltzTraP2, band interpolation and search for valleys (4 atoms, 5 bands, 279 irreducible k-points): 5 s on 4 vCPUs (AMD EPYC).", "Together these used 5.1 vCPU-minutes."]}}